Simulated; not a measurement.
{"formula": "TiW7", "space_group": "Im-3m", "property": "vacancy", "of": {"defect": "Ti vacancy", "charge": 0}, "method": {"name": "r²SCAN supercell, relaxed in a fixed cell", "program": "dft", "known_error": "In 25 pure metals the vacancy's energy was 0.3 eV from the measured one on average and up to 1.1 eV off; no alloy or metallic compound was checked, and of magnetic compounds only two oxides, whose O vacancies were 0.3 and 0.9 eV too high."}, "notes": ["It is in a supercell of 64 atoms that repeats every 11.0 Å.", "In the compound the chemical potential of Ti is at most its element's, and wherever it is lower, the vacancy costs less by as much.", "The values leave out spin–orbit coupling."], "structure": {"cell": {"a": 6.325}, "sites": [["Ti", "2a", 0, 0, 0], ["W", "6b", 0, 0.5, 0.5], ["W", "8c", 0.25, 0.25, 0.25]], "relaxed_in": "r²SCAN", "starting_structure": "an ordered model of a disordered alloy, made by putting other elements into a structure from the Materials Project or the Crystallography Open Database and relaxing it with the learned potential PET-OMat"}, "values": {"formation_energy_with_its_atom_put_in_its_element_eV": 4.77, "the_same_with_no_atom_moved_eV": 4.94, "element_as": "ω-Ti (space group P6/mmm, lower in r²SCAN than its usual form)", "change_of_net_moment_muB": 0.0}, "ground_state": {"method": "r²SCAN", "program": "dft", "energy_above_hull_meV_per_atom": 7, "magnetic_order": "none"}, "notes_on_the_results": {"notes": ["Relaxing moves the nearest atoms: 14 W by 0.03 Å inwards on average.", "A learned potential (PET-OMat) gave DFT its first guess, and found no other low minimum by pushing the atoms around this vacancy.", "The remaining notes are on the crystal's structure and ground state.", "The crystal lies 7 meV per atom above another structure of this formula, one from OQMD in space group P4/mmm."]}, "run_times": {"this_property": ["The learned potential PET-OMat, relaxations of a supercell with a vacancy (63 atoms, 1 defect position): 36 s on 16 vCPUs (AMD EPYC).", "r²SCAN relaxation in a fixed cell, 2 runs (3×3×3 k-mesh, 4 steps): 23 s (64 atoms) and 29 s (63 atoms) on 16 vCPUs (AMD EPYC).", "r²SCAN single point, 4 runs (63 atoms): from 22 s (3×3×3 k-mesh) to 63 s (3×3×3 k-mesh, spin-polarised) on 16 vCPUs (AMD EPYC), summing to 2.8 min.", "r²SCAN single point, 2 runs (8 atoms): 7 s (6×6×6 k-mesh) and 13 s (12×12×12 k-mesh) on 4 vCPUs (AMD EPYC).", "Together these used 70 vCPU-minutes.", "Its runs, timed or not, include those on the perfect crystal, but not any shared ones behind its element's energy."]}}